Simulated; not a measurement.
{"material": "amorphous Al₇₂Si₂₈ oxide", "nominal_atomic_percent": {"Al": 27.27, "O": 62.12, "Si": 10.61}, "how_its_cells_were_made": "The learned potential PET-MAD-S 1.6 cooled 6 melts of about 102 atoms (starting temperature 3600 to 4300 K) at 78 to 94 K/ps, with its pressure corrected to DFT's, to 45% of their starting temperature, and then to 300 K in a few ps. VASP, in r²SCAN+rVV10 without spin, then relaxed each glass's atoms and volume at 0 K. Springs kept the hot anions from pairing. So fast a quench leaves more disorder than a real glass has, and the composition may really crystallise or unmix.", "cell": "Number 5 of 6. One cell's values scatter about the glass's.", "atoms_in_the_cell": {"Al": 28, "O": 62, "Si": 10}, "structure": {"method": "A learned potential's quench, last relaxed in r²SCAN+rVV10 by our DFT code.", "cubic_cell_side_angstrom": 10.316, "positions_angstrom": {"Al": [[0.48, 6.08, 3.37], [0.57, 2.03, 4.76], [2.47, 9.64, 1.02], [1.96, 2.59, 1.62], [6.61, 4.25, 2.59], [0.07, 6.89, 7.16], [3.77, 6.04, 3.46], [6.99, 9.44, 5.48], [9.76, 7.66, 1.29], [8.54, 4.03, 4.66], [6.09, 3.38, 10.25], [0.81, 2.78, 7.34], [8.86, 2.07, 9.43], [8.62, 4.33, 8.1], [6.0, 5.67, 4.95], [2.4, 4.91, 5.68], [2.03, 5.64, 0.66], [2.99, 4.1, 9.01], [1.91, 1.1, 9.37], [4.07, 8.2, 5.65], [7.81, 0.16, 1.4], [5.08, 9.38, 3.01], [4.75, 0.35, 8.94], [5.87, 7.94, 8.15], [2.58, 7.12, 8.03], [9.47, 9.75, 3.26], [5.03, 1.37, 1.56], [7.66, 9.92, 8.59]], "O": [[3.57, 2.45, 2.45], [7.12, 0.99, 5.68], [5.96, 5.47, 6.77], [1.71, 6.28, 6.68], [5.97, 9.42, 9.2], [7.27, 6.9, 4.76], [3.12, 10.21, 9.35], [0.41, 0.38, 8.92], [5.62, 2.95, 6.83], [2.06, 5.76, 3.99], [4.89, 1.59, 4.63], [3.45, 4.52, 7.2], [6.11, 2.77, 1.7], [1.83, 1.08, 0.81], [8.25, 1.16, 7.8], [8.51, 3.83, 2.68], [8.96, 8.79, 8.9], [5.4, 5.44, 3.2], [0.65, 2.74, 2.89], [1.18, 3.56, 5.79], [0.68, 8.67, 0.34], [6.99, 8.84, 7.09], [6.83, 4.13, 4.44], [4.14, 7.86, 7.46], [8.35, 3.51, 6.52], [7.89, 0.71, 10.1], [7.56, 3.4, 9.23], [10.31, 1.48, 6.48], [5.84, 7.46, 1.06], [9.88, 7.64, 3.3], [4.87, 0.56, 7.17], [3.97, 10.27, 1.93], [6.5, 6.63, 9.07], [9.5, 5.54, 4.48], [3.53, 3.86, 4.68], [8.43, 6.72, 0.7], [0.65, 6.18, 1.58], [8.87, 1.08, 2.53], [5.37, 9.18, 4.78], [2.24, 3.87, 0.43], [3.24, 8.1, 0.39], [2.48, 5.84, 9.28], [2.22, 2.55, 8.41], [8.25, 9.1, 4.36], [3.51, 5.89, 1.6], [4.17, 7.85, 2.88], [2.66, 9.1, 5.18], [9.96, 3.21, 8.51], [9.7, 2.58, 0.62], [9.68, 7.77, 5.9], [5.09, 1.69, 10.08], [9.1, 2.33, 4.69], [2.34, 1.35, 4.45], [4.85, 4.12, 9.08], [0.32, 0.14, 4.38], [8.84, 9.13, 1.72], [4.27, 6.53, 5.13], [1.06, 8.1, 8.18], [9.36, 5.83, 7.97], [1.7, 9.4, 2.66], [6.3, 0.1, 2.25], [6.53, 4.96, 0.83]], "Si": [[4.26, 7.34, 1.32], [5.58, 1.53, 6.12], [6.92, 6.45, 0.29], [9.42, 2.59, 2.17], [3.61, 2.4, 4.09], [5.07, 4.33, 7.42], [0.17, 9.11, 9.16], [8.63, 1.86, 6.32], [1.87, 9.99, 4.13], [8.8, 7.38, 4.64]]}}, "density": {"method": "The volume that VASP's r²SCAN+rVV10 gave after the learned potential's quench.", "known_error": "It was 4% from the measured density (root mean square) in 45 oxide glasses and dense films.", "g_per_cm3": 3.07}, "thermal_conductivity": {"method": "Calculated by the harmonic theory of Allen and Feldman, in r²SCAN+rVV10 without spin, by our plane-wave PAW DFT code. That relaxed the cell's atoms again at its volume, to 0.003 eV/Å, and found its force constants by perturbation theory, at 500 eV and Γ. They were interpolated to 4×4×4 wavevectors, with the long-ranged forces of the Born charges. A mode's diffusivity sums its couplings to the others by the heat flux, and we gave that sum's delta function a Gaussian's standard deviation of 1.6 meV, which is four spacings of the lower half of the modes. The modes have Bose–Einstein statistics, and the structure is frozen at every temperature. Anharmonicity, the long free paths of sound waves, any electrons' heat and a film's interfaces are left out.", "known_error": "It usually reads low, and it failed its check on films. For about 55 bulk oxide glasses at room temperature, it gave a median 0.8 of the measured value, and 0.65 to 1.1 for eight in ten. About a quarter of those were measured as diffusivities, which we multiplied by our own heat capacities. For 19 oxide and nitride films the median was 0.8 too, but that range was 0.5 to 1.6, and it predicted the changes between one laboratory's films no better than assuming none. In–Zn and In–Ga–Zn oxides read 0.45 to 0.75, and no oxide of Hf or Zr could be checked. Other temperatures are nearly unchecked, and the cold values can be much lower still, as Si₃N₄'s was at 100 K.", "at_300_k_w_per_m_k": 1.36, "along_x_y_and_z_at_300_k_w_per_m_k": [1.37, 1.28, 1.43], "by_temperature_w_per_m_k": {"100 K": 0.535, "150 K": 0.837, "200 K": 1.07, "250 K": 1.24, "300 K": 1.36, "400 K": 1.53, "500 K": 1.62, "600 K": 1.68}}, "dielectric_response": {"method": "Perturbation theory in r²SCAN+rVV10 by our DFT code, on a shifted 2×2×2 mesh, with the ions' part from the harmonic modes at Γ. One soft mode can dominate that part in a cell.", "known_error": "These weren't themselves checked against measurements. In 356 oxide cells both constants were a median 2% above those of a method in VASP, whose static constant erred by about 25% against measured oxides. That one was 1.6 to 1.8 times too high for five of nine films with much La or Zr, and only 0.4 to 0.6 of the four highest measured constants, those of Nb₂O₅, SrTa₂O₆, LaLuO₃ and a bismuth borate.", "electronic_dielectric_constant": 2.74, "static_dielectric_constant": 7.62, "mean_born_charges_e": {"Al": 2.8, "O": -1.78, "Si": 3.22}}, "run_times": ["r²SCAN+rVV10 relaxation, perturbation theory with a field and Allen–Feldman sums in our DFT code (100 atoms): 375 s on 16 vCPUs (AMD EPYC)."]}